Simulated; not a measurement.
{"formula": "AgIn3As2Te2", "space_group": "P-4m2", "property": "plasma frequency and Fermi velocity", "method": {"name": "r²SCAN+rVV10", "program": "The DFT code and BoltzTraP2 26.3.1", "known_error": "In our tests on 28 metals, its plasma frequencies missed the measured ones by 13% in the median and were mostly too high, most of all in the magnets Fe and FeSn, at 1.7 and 2.6 times the measured."}, "notes": ["The remaining notes are on the crystal's structure and ground state.", "r²SCAN+rVV10 puts Cu's and Ag's filled d levels too high, so such a compound's gap is typically 0.6 to 1.1 eV too narrow, and can close."], "caution": "Some of these results are doubtful; see the notes after them.", "values": {"plasma_frequency_eV": null, "rms_fermi_velocity_1e5_m_per_s": null, "resistivity_times_mean_free_path_1e-16_ohm_m2": null}, "structure": {"cell": {"a": 4.389, "c": 12.742}, "sites": [["Ag", "1a", 0, 0, 0], ["In", "1d", 0, 0, 0.5], ["In", "2f", 0.5, 0.5, 0.2669], ["As", "2g", 0, 0.5, 0.3833], ["Te", "2g", 0, 0.5, 0.8693]], "relaxed_in": "r²SCAN+rVV10", "starting_structure": "a calculated one, made by putting other elements into a structure from the Materials Project or the Crystallography Open Database and relaxing it with the learned potential PET-OMat"}, "ground_state": {"method": "r²SCAN+rVV10", "program": "dft", "energy_above_hull_meV_per_atom": 10, "magnetic_order": "none"}, "notes_on_the_results": {"notes": ["BoltzTraP2 interpolated the bands from 10406 irreducible k-points. The sums over the Fermi surface are at 300 K, without spin–orbit coupling. The plasma frequency is Drude's, unscreened. All electrons are taken to have one mean free path λ, which isn't calculated. Correlations that make electrons heavier are left out. The figures below failed a check, so they are only a guide, and aren't given as values.", "The plasma frequency is 0.15 eV in the ab plane and 0.10 along c, with a root mean square of 0.13. The root-mean-square velocity is 5.21 × 10⁵ m/s. On their own k-mesh, these sums have 0.001 states per eV and atom at the Fermi level.", "The resistivity times λ is 16000 × 10⁻¹⁶ Ω m² in the ab plane and 28000 along c, with a harmonic mean of 19000. A product of over 999 isn't given as a value, since it is only rough, and the k-mesh's noise can make it far too low.", "With under 0.02 states per eV and atom at the Fermi level the sums are unsure, since the k-meshes may miss or misjudge such small pockets of carriers. The valence and conduction bands overlap by next to nothing, if at all, so the number of carriers depends strongly on the temperature.", "A plasma frequency under 0.2 eV may be mostly the k-mesh's noise."]}, "run_times": {"this_property": ["r²SCAN+rVV10 single point with band energies (8 atoms, 243 k-points, bands at 44 k-points): 25 s on 4 vCPUs (AMD EPYC).", "r²SCAN+rVV10 single point with band energies, 18 runs (8 atoms, 243 k-points): from 11 s (bands at 98 k-points) to 82 s (bands at 1,734 k-points) on 16 vCPUs (AMD EPYC), summing to 13 min.", "BoltzTraP2, band interpolation and Boltzmann transport, 5 runs (8 atoms, 4 bands): from 3 s (44 irreducible k-points) to 14 s (1,397 irreducible k-points) on 4 vCPUs (AMD EPYC), summing to 27 s.", "BoltzTraP2, band interpolation and Boltzmann transport, 2 runs (8 atoms, 4 bands): 81 s (3,795 irreducible k-points) and 11 min (10,406 irreducible k-points) on 32 vCPUs (AMD EPYC).", "Together these used 10 vCPU-hours."]}}